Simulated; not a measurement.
{"formula": "Hf2Pd2AlSb", "space_group": "I-42d", "property": "point defect", "of": {"defect": "C on Sb's site"}, "method": {"name": "HSE06 supercell at one k-point, with the atoms held where r²SCAN left them after a search in PBEsol, and corrected for its size", "program": "VASP 6.6.1, with our DFT code for the band gap and the permittivities, and pydefect 0.10.1 for the correction"}, "notes": ["Charges from +1 to −1 were calculated, in a supercell of 60 atoms whose images lie 11.7 Å apart. There, at one mean-value k-point, away from Γ, VASP relaxed nine defect structures with PBEsol, and then, with r²SCAN, the best at each charge that the defect held. A relaxation stops, often at its first step in the second functional, once it is predicted to gain under 4 meV more in the first or 8 meV in the second, and that gain is counted. One that runs out of steps may have up to 50 meV left. The size correction (after Kumagai and Oba) uses a static permittivity of 22 to 23 by axis.", "This method can miss carriers that trap themselves on low-spin Co in its oxides, so it may miss one on Pd here, and a shallow level may in truth be deep.", "Only the nearest neighbours are listed, so longer bonds may be left out.", "A shallow level's depth isn't the hybrid's own, since the model takes its mass and permittivity from the study in r²SCAN.", "The remaining notes are on the crystal's structure and ground state.", "In an intermetallic compound, boride, carbide or silicide of a transition metal, the gap in r²SCAN can be too wide as well as too narrow."], "caution": "Some of these results are doubtful; see the notes after them.", "values": {"host_band_gap_eV": 0.69, "stable_charges": [0, -1], "transition_levels": [{"charges": "0/-1", "above_valence_band_eV": 0.05, "below_conduction_band_eV": 0.64, "kind": "shallow acceptor"}]}, "structure": {"cell": {"a": 6.245, "c": 12.492}, "sites": [["Hf", "8c", 0, 0, 0.2449], ["Pd", "8d", 0.2425, 0.25, 0.125], ["Al", "4a", 0, 0, 0], ["Sb", "4b", 0, 0, 0.5]], "relaxed_in": "r²SCAN", "starting_structure": "a calculated one from the Open Quantum Materials Database"}, "ground_state": {"method": "r²SCAN", "program": "our DFT code", "energy_above_hull_meV_per_atom": 0, "magnetic_order": "none"}, "notes_on_the_results": {"notes": ["VASP then ran HSE06 on two of the defect's structures and on the perfect cell, with the atoms held. Those are the states that were stable in r²SCAN or might become so, and the hybrid hasn't tested any other charge. The valence-band top is the perfect cell's highest level, moved by r²SCAN's step from its k-point to the true top, and the gap of 0.7 eV is HSE06's by our DFT code. These values leave out spin–orbit coupling, which narrows the ground state's gap by 0.02 eV.", "As the Fermi level rises through the gap, the defect's charge goes from 0 to −1. (0/−1) is shallow: no deeper state of its hole was found, and a hydrogen-like model with a calculated band mass of 1.7 free-electron masses binds it by roughly 0.047 eV. No positive state was found to be stable in the gap.", "Counting from the valence-band top, the study from r²SCAN's energies, in the same gap, has (0/−1) shallow, about 0.047 eV from the valence-band top by a hydrogen-like model.", "At a charge of −1, it has 3 Hf at 2.27 to 2.44 Å and 3 Pd at 2.58 to 2.75 Å, where Sb had 4 Pd at 2.73 Å and 6 Hf at 3.12 to 3.19 Å (of which 3 Hf are now 3.80 to 4.01 Å away and 1 Pd is now 3.80 Å away), and lies 1.1 Å off the site.", "In HSE06 some of the charge is in a band at a charge of 0, so that state is left out.", "These further numbers aren't settled. A state at a charge of 0 isn't counted, since some of the charge is in a band. If it is counted, then by HSE06's own states, at 0 and −1, (0/−1) lies 0.18 eV above the valence-band top. The energy of so spread a hole depends on the cell. At its one k-point, the perfect crystal's highest filled level lies 0.16 eV below the valence-band top, and the hole gains up to 0.11 eV by exchange with itself."], "on_the_method": {"known_error": "Only two deep acceptors' levels were checked, which were 0.06 and 0.13 eV deeper than measured."}}, "run_times": {"this_property": ["Our DFT code, r²SCAN single point (12 atoms, 36 k-points): 18 s on 4 vCPUs (Intel Xeon).", "Our DFT code, HSE06 single point with band energies (12 atoms, 75 k-points, bands at 5 k-points): 4.8 min on 16 vCPUs (Intel Xeon).", "Our DFT code, r²SCAN single point with band energies (12 atoms, 75 k-points, bands at 4 k-points): 27 s on 4 vCPUs (Intel Xeon).", "Our DFT code, r²SCAN DFPT Γ-point phonons, permittivity and Born charges with their ground state (12 atoms, 147 k-points, further k-points of its own for the field's response): 4.9 min on 16 vCPUs (Intel Xeon).", "pydefect, finite-size charge corrections, 8 runs: 2 s each on 4 vCPUs (Intel Xeon), summing to 16 s.", "Its runs, timed or not, include those on the perfect crystal, and the semilocal search for the defect's structures."]}}